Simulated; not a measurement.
{"material": "NiIn with Cu on 4 of 12 Ni sites", "family": "alloyed compounds of solder joints and wire bonds", "design": {"compound": "NiIn", "pad_additive": "Cu", "pad_percent": 30, "solder_additive": "none", "solder_percent": 40}, "formula": "Ni2CuIn3", "started_from": "a structure of the plain compound from a list of calculated crystals, which a learned potential may have relaxed", "space_group_of_that_start": "P6/mmm", "method": "r²SCAN, at 0 K, with the cell and atoms relaxed and without spin–orbit coupling", "check_against_measurements": {"summary": "For plain compounds the change of volume passed its check against diffraction, where differences between two missed by 1.6 percentage points (root mean square, 106 crystals), or 2.1 for those of Fe and Co (19). So did an additive's effect on it in alloys without Fe or Co, missing by 0.8 in 10 series. The heat was compared with calorimetry on 52 crystals, and on 11 additions, whose effects it missed by 3.7 kJ for each mole of atoms, against a bar of 2.5, and the energy above rivals is unchecked.", "properties": {"change of volume": {"bar": "missed, with an error in an additive's effect of 1.01 percentage points in alloys with Fe or Co, the only ones that missed, against a bar of 1 and 1.7 for predicting no change", "least_change_taken_as_resolved": "2.2 percentage points"}, "heat of reaction": {"bar": "missed, with an error in a change of 11 kJ for each mole of atoms, against a bar of 8 and 27 for predicting no change", "least_change_taken_as_resolved": "11.1 kJ/mol of atoms"}}}, "warnings": "The compound is in the lowest of the ordered structures that were tried, which isn't always the one that is known, and it may form only when hot or under pressure. Most measured compounds of Cu, Ni, Fe and Co give out more heat than is calculated, so a positive heat needn't mean that one doesn't form. The rivals are the elements and a list of binary compounds, calculated in the same way, with no solid solutions or ternary compounds. Phonons aren't tested.", "volume_change_on_forming_from_the_solid_elements_percent": -6.26, "heat_of_formation_kJ_per_mole_of_atoms": -17.73, "energy_above_its_rivals_kJ_per_mole_of_atoms": 0.19, "rivals_lowest_mixture_by_shares_of_the_atoms": {"Cu": 0.167, "Ni2In3": 0.833}, "largest_move_of_an_atom_on_relaxing_angstrom": 0.08, "largest_strain_of_the_cells_shape_percent": 1.7, "passes_the_test_of_stability": true, "test_of_stability": "On relaxing, no atom moves by over 0.6 Å and the cell's shape strains by at most 12%. The crystal also lies at most 5 kJ for each mole of atoms above its rivals, or, if the compound without additives already lies above its own rivals, at most 5 kJ more than that.", "volume_cubic_angstrom_per_atom": 17.387, "density_g_per_cm3": 8.363, "structure_before_relaxing": {"cell_angstrom": [[2.6256, -4.5476, 0.0], [2.6256, 4.5476, 0.0], [0.0, 0.0, 4.3589]], "symbols": ["In", "In", "In", "Cu", "Ni", "Ni"], "fractional_positions": [[0.66667, 0.33333, 0.5], [0.33333, 0.66667, 0.5], [-0.0, 0.0, 0.0], [0.5, 0.5, 0.0], [0.5, -0.0, 0.0], [-0.0, 0.5, 0.0]]}, "structure_after_relaxing": {"cell_angstrom": [[2.6633, -4.4735, 0.0], [2.6633, 4.4735, 0.0], [0.0, 0.0, 4.3781]], "symbols": ["In", "In", "In", "Cu", "Ni", "Ni"], "fractional_positions": [[0.67588, 0.32412, 0.5], [0.32412, 0.67588, 0.5], [-0.0, 0.0, 0.0], [0.5, 0.5, 0.0], [0.5, 0.0, 0.0], [-0.0, 0.5, 0.0]]}, "additives_sites": "One ordered arrangement, the lowest that the learned potential PET-MAD found on relaxing candidates. It also gave the starting volume.", "unused_percentage": "Where the design's additive is \"none\", nothing is added, and the percentage beside it has no effect.", "run_times": ["search of arrangements with the learned potential PET-MAD (24 atoms): 44 s on 16 vCPUs (Intel Xeon).", "r²SCAN relaxation of the cell (6 atoms): 631 s on 4 vCPUs (Intel Xeon).", "r²SCAN relaxation of the cell (6 atoms): 97 s on 16 vCPUs (AMD EPYC).", "r²SCAN bands in the DFT code (6 atoms): 15 s on 16 vCPUs (AMD EPYC)."]}